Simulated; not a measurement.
{"step": "chd* → cyclo[CH2CHCHCHCHCH]* + H*", "covered_by": "(Cp)*, 4 in the cell, or 2.3 a nm²", "abbreviations": {"chd": "1,3-cyclohexadiene, C6H8", "Cp": "cyclopentadienyl, C5H5"}, "face": "Mo(110)", "about": "Part of a network of reactions for the thermal atomic layer deposition of Mo on itself. The slab was cut from the crystal at rev-vdW-DF2's lattice (a = 3.149 Å), and is 6.7 Å thick, with its lowest 50% of atoms held. In rev-vdW-DF2's tests of this slab with Cl, CO and an adatom, a finer k-mesh than the energies' moved an energy of adsorption by up to 0.03 eV (1.5%), a wider cell (where the site was the same) by 0.02 eV (0.8%), and more held layers by 0.02 eV (0.9%), where the percentages are of those energies' mean size. ", "method": "Plane-wave PAW DFT in our DFT code. rev-vdW-DF2 made the structures and vibrations, from starts that learned potentials proposed, and r²SCAN+rVV10, optB88-vdW and RPBE are single points on those structures. optB88-vdW is close kin to rev-vdW-DF2, so their agreement shows little. RPBE has no dispersion, so it binds large fragments too weakly, to the slab and to each other. A star marks what is adsorbed. Energies are electronic, with no zero-point energy unless they say so. PET-MAD ran with D3 dispersion. The slab is Mo100, with its lowest 50 atoms held, in a cell of 1.75 nm² by 25 Å, with a dipole correction. Its k-mesh is 2×2 shifted for structures and 3×3 for energies, which are extrapolated from a Gaussian smearing of 0.2 eV. Each energy had a search for lower electronic states. rev-vdW-DF2's also tested for a magnet, and the other methods have spin only where it found one. In a bond or a structure the slab's atoms are marked (s) and the layer's (l), and z is from the slab's highest atom under the layer alone. Atoms count as bonded within 1.22 times the sum of their covalent radii plus 0.1 Å, and hollows of different stacking aren't told apart. Wavenumbers are with the slab held still, so by the reduced mass the stretch of a bond to one of its atoms is too low, by up to about half where that atom is much the lighter. The layer is held still too, so the stretch of a heavy atom's bond to one of its light atoms can be several times too low. The layer's copies are spectators, and whatever the equation names is added to them. Every structure has that same count, which stay whole on the slab but are arranged anew, and its energy is taken against the layer alone, as its own search arranged it, which needn't be the lowest way. What is added can squeeze the spectators into the rest of a small cell, which can cost more than on a wide face at this coverage. Only a metal atom that is added, bare or in a complex, may bond to spectators, and not if one of its ligands is their like. Any other bond to one counts as another species, and so as another step. Whether such a layer would form, or last at a process's temperature, isn't tested here. Each reactant and product is at its lowest found, in a cell of its own with the whole layer.", "the_layer_alone_in_rev-vdW-DF2": {"copies_by_their_bonds": {"C to 1 Mo; C to 2 Mo (×4)": 4}}, "search": "The learned potential PET-MAD began 18 scans and 40 guesses with the bonds half made, tried tops in 64 further arrangements of the spectators, and refined the lowest. DFT tried 3 of its lowest paths, and a lower one may exist. Moves between sites, of the spectators too, are taken to be faster than the step.", "known_errors": ["Against 15 barriers of small molecules on Ru, Rh, Ir and NiAl, derived from measurements (three are those of functionals that match molecular beams, one of them RPBE), the mean absolute error was 0.41 eV (46% of the mean size) in rev-vdW-DF2, 0.50 (55%) in r²SCAN+rVV10, 0.35 (39%) in optB88-vdW and 0.16 (18%) in RPBE. On average rev-vdW-DF2 put the 7 from the gas 0.56 eV (77%) too low, the 5 splittings on the surface 0.29 eV (31%) too low and the 3 recombinations 0.28 eV (22%) too high. In rev-vdW-DF2, 29 differences between them of over 0.2 eV (0.87 on average) were 58% off, and 86% had the right sign. So rev-vdW-DF2 missed our pass mark (0.2 eV and 25%, with differences under 50% off and 85% right in sign). RPBE met it. Trends between faces are barely tested. No measured case had a halogen, a precursor or a large ligand, or was on Mo or a silicide.", "That check is of clean faces. Among spectators only two values were checked, water's binding among O on Ru and CO's barrier to burning among O on Rh (with 0.44 of a layer, against the measured 0.5), and the mean absolute error was 0.18 eV (20% of the mean size) in rev-vdW-DF2, 0.33 (37%) in r²SCAN+rVV10, 0.18 (21%) in optB88-vdW and 0.27 (30%) in RPBE. These are too few for a pass.", "A lower arrangement may exist. A fragment that is no step's reactant has seldom had such a start.", "Of 161 random states and tops on covered faces, a search twice as long from another seed found one lower by over 0.1 eV for 29 (18%), by 1.12 eV at most, and only a higher one for 25. It found one for 1 of the 2 that had none.", "In 14 random cases with no spin in the narrower cells, VASP's r²SCAN+rVV10 gave the saddles' heights over their two ends within 0.008 eV of this program's on average (1.0% of their mean size), and 0.04 eV at worst."], "outcome": "The top is a saddle that was converged on DFT's forces, with a negative curvature along its mode. DFT relaxations from its two sides gave the structures before and after it. Those could stop at 0.05 eV/Å, so either may be a shelf and no true minimum.", "top_above_the_reactants_eV": {"covered": {"rev-vdW-DF2": 0.18, "r²SCAN+rVV10": 0.21, "optB88-vdW": 0.19, "RPBE": 0.23, "range": "0.05 eV, 25% of their mean size (0.03 eV without RPBE)"}, "clean": {"rev-vdW-DF2": 0.24, "r²SCAN+rVV10": 0.27, "optB88-vdW": 0.27, "RPBE": 0.29}}, "top_above_the_free_molecule_eV": {"covered": {"rev-vdW-DF2": -2.0, "r²SCAN+rVV10": -2.28, "optB88-vdW": -1.85, "RPBE": 0.33, "range": "2.61 eV, 162% of their mean size (0.43 eV without RPBE)", "signs": "differ, but only by RPBE's"}, "clean": {"rev-vdW-DF2": -2.43, "r²SCAN+rVV10": -2.77, "optB88-vdW": -2.18, "RPBE": -0.71}}, "rise_of_the_top_from_the_clean_face_eV": {"rev-vdW-DF2": 0.43, "r²SCAN+rVV10": 0.49, "optB88-vdW": 0.32, "RPBE": 1.05, "range": "0.73 eV, 128% of their mean size (0.17 eV without RPBE)", "signs": "agree"}, "rates": {"about": "By transition-state theory, at kT/h over the highest in free energy of the top and the two sides, with no tunnelling, diffusion or count of equivalent paths. Where two fragments meet, a constant is per site, and is to be multiplied by both coverages. The adsorbate's atoms vibrate harmonically on a rigid slab, with imaginary modes and those under 50 cm⁻¹ raised to that, which understates the entropy of what is loosely bound. They leave out the layer's own vibrations and the entropy of its arrangements. The products apart have no energy here, so no rise to them is counted.", "°C": [200, 300, 400], "forward": {"rev-vdW-DF2_zero_point_change_to_the_top_eV": -0.11, "rev-vdW-DF2_prefactor_over_the_top_at_300_°C_per_s": "1.3e+13", "log10_rate_constant_per_s": {"rev-vdW-DF2": [12.3, 12.5, 12.7], "r²SCAN+rVV10": [12.0, 12.3, 12.5], "optB88-vdW": [12.2, 12.4, 12.6], "RPBE": [11.8, 12.1, 12.3], "range": [0.5, 0.4, 0.4], "range_without_RPBE": [0.3, 0.2, 0.2]}}, "from_the_gas": {"about": "Of an ideal gas that is trapped at every collision, and then either leaves or takes this step, on 15 sites a nm². It assumes a free way to where the path begins, which may be a ready hole in the layer, so the real chance may be orders of magnitude lower.", "collisions_per_site_and_s_at_10_Pa": [9000.0, 8200.0, 7600.0], "log10_chance_per_collision_if_the_way_in_is_free": {"rev-vdW-DF2": [0.0, 0.0, 0.0], "r²SCAN+rVV10": [0.0, 0.0, 0.0], "optB88-vdW": [0.0, 0.0, 0.0], "RPBE": [-7.3, -6.9, -6.5], "range": [7.3, 6.9, 6.5], "range_without_RPBE": [0.0, 0.0, 0.0]}}}, "in_rev-vdW-DF2": {"apart": {"chd*": "C to 1 Mo (×3); C to 2 Mo (×2); H to 1 Mo", "H*": "H to 3 Mo"}, "along_the_path": {"before": {"eV_against_the_top_on_the_structures_mesh": -0.13, "parting_C7–H8_Å": 1.19, "bonded": "C to 2 Mo (×2); C to 1 Mo (×3); H to 1 Mo"}, "top": {"eV_against_the_top_on_the_structures_mesh": 0.0, "parting_C7–H8_Å": 1.5, "bonded": "C to 2 Mo (×2); C to 1 Mo (×3); H to 1 Mo"}, "after": {"eV_against_the_top_on_the_structures_mesh": -0.34, "parting_C7–H8_Å": 2.24, "bonded": "C to 2 Mo (×2); C to 1 Mo (×3); H to 3 Mo"}}, "at_the_top": {"bonds_to_the_slab_Å": {"C1–Mo(s)": [2.46, 2.54], "C3–Mo(s)": [2.17], "C5–Mo(s)": [2.42, 2.62], "C7–Mo(s)": [2.38], "H8–Mo(s)": [1.8], "C13–Mo(s)": [2.23]}, "own_bonds_Å": {"C1–C3": 1.45, "C3–C5": 1.47, "C5–C7": 1.46, "C7–C10": 1.52, "C1–C13": 1.46, "C10–C13": 1.52}, "bader_charge_e": -1.11, "bader_charges_e": {"C1": -0.23, "C3": -0.2, "C5": -0.22, "C7": -0.11, "C10": 0.06, "C13": -0.22}, "work_function_eV": {"the_layer_alone": 3.47, "with_it": 3.52}, "wavenumbers_cm-1": "839i 111 119 181 205 242 282 413 454 478 507 541 596 675 728 785 815 853 895 897 934 983 1048 1080 1093 1110 1166 1216 1266 1307 1316 1324 1338 1415 1775 2830 2864 2944 2945 2972 2984 3075", "to_the_nearest_spectators_Å": ["H4–H(l) 1.95", "H2–H(l) 1.97", "H12–H(l) 2.19"], "structure_Å": "C1 0.00 0.00 2.02; H2 0.05 1.06 2.32; C3 -1.32 -0.59 2.18; H4 -2.06 -0.05 2.75; C5 -1.43 -2.06 2.06; H6 -2.40 -2.47 2.38; C7 -0.26 -2.89 2.33; H8 0.34 -3.79 1.28; H9 -0.50 -3.78 2.93; C10 0.99 -2.17 2.81; H11 0.88 -2.01 3.91; H12 1.89 -2.80 2.68; C13 1.21 -0.82 2.13; H14 2.07 -0.28 2.54; Mo(s) -1.51 -0.40 0.03; Mo(s) 1.19 -0.49 -0.07; Mo(s) -0.64 -3.02 -0.02; H(l) -3.94 -0.56 2.88; H(l) 1.78 1.97 2.53; H(l) 1.96 -4.99 2.57"}}, "notes": ["Some of the clean face's values are from a cell of another width.", "In RPBE the reactant lies above the free molecule at this structure, so barriers and rates from that state mean little there."], "doubts": ["The barrier to getting through the layer from the gas has no estimate here, and may be what limits this step."], "run_times": ["a search for a fragment's layers with the learned potential PET-MAD (190 atoms): 2,971 s on 16 vCPUs (AMD EPYC).", "anneals by molecular dynamics, and relaxations with a learned potential, and not DFT (140 atoms): 164 s on one shared H100.", "relaxations with a learned potential, and not DFT (140 atoms): 1 s on one shared H100.", "rev-vdW-DF2 relaxation of a slab in our DFT code, 4 runs (140 atoms): 162 to 389 s each on 16 vCPUs (AMD EPYC).", "rev-vdW-DF2 single point on a slab in our DFT code, with a search for lower electronic states, 3 runs (140 to 154 atoms): 88 to 2,414 s each on 16 vCPUs (AMD EPYC, Intel Xeon).", "a search for a fragment's poses with the learned potential PET-MAD (114 atoms): 567 s on 16 vCPUs (AMD EPYC).", "a search for a step's saddles with the learned potential PET-MAD, 2 runs (114 to 154 atoms): 672 to 811 s each on 16 vCPUs (AMD EPYC, Intel Xeon).", "a search for a fragment's poses among spectators with the learned potential PET-MAD (154 atoms): 602 s on 16 vCPUs (AMD EPYC).", "rev-vdW-DF2 search for a saddle and its ends in our DFT code, with the learned potential PET-MAD choosing the steps (154 atoms): 2,614 s on 16 vCPUs (Intel Xeon).", "r²SCAN+rVV10 single point on a slab in our DFT code, with a search for lower electronic states, 2 runs (140 to 154 atoms): 330 to 733 s each on 16 vCPUs (AMD EPYC, Intel Xeon).", "optB88-vdW single point on a slab in our DFT code, with a search for lower electronic states, 2 runs (140 to 154 atoms): 108 to 117 s each on 16 vCPUs (AMD EPYC).", "RPBE single point on a slab in our DFT code, with a search for lower electronic states, 2 runs (140 to 154 atoms): 78 to 180 s each on 16 vCPUs (AMD EPYC, Intel Xeon).", "rev-vdW-DF2 force constants of an adsorbate by finite differences in our DFT code, 3 runs (154 atoms): 1,879 to 3,700 s each on 16 vCPUs (Intel Xeon)."]}